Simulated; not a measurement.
{"formula": "WAlB", "space_group": "Cmcm", "property": "electron–phonon coupling and superconductivity", "method": {"name": "Harmonic phonons and their coupling to the electrons by linear response in PBEsol, with spin–orbit coupling, and then the isotropic Eliashberg equations, with an assumed μ* of 0.13, the conventional value (arXiv:cond-mat/9604124), which we take at the phonons' root mean square energy", "program": "dft", "known_error": "In our tests on 11 heavy superconductors it gave 0.4 to 3.4 times the measured transition temperatures, and typically 0.8 times."}, "notes": ["The mesh of phonons stands for a supercell 12 Å wide. The electrons' smearing of 0.4 eV, with which the phonons were calculated, can hide a weak charge-density wave. For the sums over the Fermi surface, the phonons and their coupling were interpolated onto a much denser mesh.", "A transition temperature of zero means that none was found down to 0.1 K.", "It's in PBEsol since we don't run r²SCAN's linear response with spin–orbit coupling."], "caution": "Some of these results are doubtful; see the notes after them.", "values": {"electron_phonon_coupling_lambda": 0.25, "lambda_by_the_element_that_moves": {"W": 0.16, "Al": 0.04, "B": 0.05}, "three_lowest_branches_share_of_lambda_percent": 38, "most_strongly_coupled_share_of_the_zone_that_gives_half_of_lambda_percent": 24, "superconducting_temperature_K": 0.0, "superconducting_temperature_at_other_mu_star_K": {"0.10": 0, "0.16": 0}, "superconducting_temperature_anisotropic_K": 0.0, "sommerfeld_coefficient_with_phonon_enhancement_mJ_per_K2_per_mol_of_formula_units": 1.7, "states_of_both_spins_at_fermi_level_per_eV_per_atom": 0.19, "plasma_energy_eV": 3.2, "root_mean_square_fermi_speed_1e6_m_per_s": 0.49, "coupling_weighted_logarithmic_mean_phonon_energy_meV": 24, "coupling_weighted_root_mean_square_phonon_energy_meV": 36, "lambda_times_mean_square_phonon_energy_meV2": 330, "phonon_energy_below_which_half_of_lambda_lies_meV": 20, "highest_phonon_energy_meV": 96}, "structure": {"cell": {"a": 3.203, "b": 13.916, "c": 3.105}, "sites": [["W", "4c", 0, 0.0902, 0.25], ["Al", "4c", 0, 0.3001, 0.25], ["B", "4c", 0, 0.4655, 0.25]], "relaxed_in": "r²SCAN", "starting_structure": "a calculated one from the Materials Project"}, "ground_state": {"method": "r²SCAN", "program": "dft", "energy_above_hull_meV_per_atom": 0, "magnetic_order": "none"}, "notes_on_the_results": {"notes": ["The values aren't for the structure given, but for the one to which it relaxes again in PBEsol without spin–orbit coupling, where its volume is 0.4% smaller.", "With an eighth of the points on the mesh for the Fermi surface, λ comes out 4% higher. The full mesh's density of states is within 3% of the converged one. The phonons' own mesh wasn't refined. At q = (0, 1, 0), q = (0, 1, 0.5), q = (0.5, 0.5, 0) and q = (0.5, 0.5, 0.5) in the reciprocal axes of the cell that is given, where a distortion would double the primitive cell, the phonons are merely interpolated, so an instability there could be missed."]}, "run_times": {"this_property": ["PBEsol single point, 2 runs (6 atoms): 5 s (128 k-points) and 5 s (1,404 k-points) on 4 vCPUs.", "PBEsol relaxation (6 atoms, 540 k-points, 6 steps): 25 s on 4 vCPUs (Intel Xeon Platinum 8259CL).", "PBEsol+SOC DFPT electron–phonon coupling with its ground state, Boltzmann resistivity and Eliashberg equations (6 atoms, 540 k-points, 20-point q-mesh, 10,240-point fine k- and q-mesh): 1.8 h on 60 vCPUs (AMD EPYC).", "Together these used 109 vCPU-hours."]}}